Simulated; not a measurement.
{"film": "amorphous In–Ga oxide (In:Ga = 3:1)", "defect": "one added H", "method": "Plane-wave PAW DFT in VASP 6.6.1, with the potentials In_d, Ga_d_GW, Zn, O and H, at 450 eV, in a periodic amorphous cell of about 72 metal atoms, made self-consistent at the one k-point (¼, ¼, ¼). Each run begins with a rough one in PBEsol, which in a charged cell gives a BRMIX warning, as it starts from neutral atoms. Every run is a single point at a structure that r²SCAN relaxed in our DFT code, in a cell that a learned potential had quenched. A defect's structure is a minimum from a search about one site. It needn't be the lowest there, nor its charge the stable one. The cell has one defect for about 100 O, and a uniform background cancels any charge. Its O are matched to the perfect film's by the least movement, which also names any vacant site, and a distance from the defect is from the nearest of that site and its H. r²SCAN and LAK are meta-GGAs, and HSE06 is a screened hybrid. A shift is a core electron's binding energy, as XPS sees it, less its element's mean in the perfect cell. An initial-state shift has no hole, and is that of the depth of r²SCAN's 1s level, for the metals too. A shift with the hole comes from the cost in total energy of taking an electron from one atom's O 1s, In 3d, Ga 2p or Zn 2p shell and out of the cell, while the valence electrons relax, without spin, and the atoms and the other core electrons are held. That cost less the 1s level's depth is set against its mean over eight O, or two atoms of that metal, drawn at random from the perfect cell, and the difference is added to the initial-state shift. A defect's cell is aligned with the perfect one on the levels of the half of the atoms that lie furthest from the defect. The atoms described are any hydroxyl's O, the nearest metal to any H on metal and, where electrons are trapped, the nearby metal or pair of metals whose spheres gain most s electrons in r²SCAN. Beside an H, those must also match the metals that hold the electrons in our DFT code. If that leaves no O or no metal, the most changed one is added, which is that within 4 Å whose 1s level the defect moves most, up or down. In, Ga and Zn count as bonded to O within 2.65, 2.35 and 2.5 Å, and to H within 2.45, 2.2 and 2.25, and H to O within 1.3.", "film's_making": "The film is modelled by 8 cubic, periodic and stoichiometric cells of 180 atoms, with no surface and no hydrogen of their own. A learned potential cooled each from a melt, at 10 K/ps from 1,900 to 700 K, at no pressure. r²SCAN relaxed the cells to zero pressure, though a cube keeps a shear stress of about 1 GPa, and aged them: it put a vacancy (neutral, and +2) or a proton at each O, or a hydride beside each metal atom, relaxed, undid that and relaxed again, and kept any form that was over 0.04 eV lower with no O–O or metal–metal bond. A wider search can still find lower ones. A sputtered or ALD film isn't made so, and its structure may differ.", "known_errors": "An initial-state shift can have the wrong sign beside a defect: in our first 450 or so defects, r²SCAN's hole added 0.4 to 1.0 eV at a hydroxyl, and took 0.3 to 1.0 eV from a metal with trapped electrons, 0.2 ± 0.1 from a hydride's metal and 0.1 ± 0.2 from an O beside a vacancy. Beside a charged defect that was alone, with no free carriers, the shifts would be roughly 0.2 eV higher for each positive charge and lower for each negative one, which can be 100% of them, and that isn't added. The few drawn atoms leave the zero of the shifts with a hole unsure by about 0.04 eV, or 8% of a shift of 0.5 eV. In five defects' cells, a cutoff of 600 eV or four k-points moved r²SCAN's shifts by at most 0.01 eV, or 2% of their mean size. Between gases, such shifts were within about 5% of those of PySCF with all electrons, though each metal had only two or three gases. No larger cell was tried, and no second code has repeated a film.", "lab_check": "Against hydroxyls' measured O 1s shifts in eight crystalline hydroxides and oxyhydroxides, r²SCAN's were 14% (0.16 eV) off on average, mostly too small, which passes our bar of 25%. LAK's and HSE06's were 12% off. In amorphous InGaZnO₄, ZnGa₂O₄ and ZnAl₂O₄, seven separations of O 1s from a metal's line, less the same in that metal's own oxide, were 92% (0.23 eV) off in r²SCAN, which misses that bar, though the sources themselves scatter by 0.1 to 0.3 eV. The shifts of metal–metal bonds in GaSe and InSe had the right sign and were 33% too small, but are too few for a test. No shift at a vacancy or a hydride was checked.", "series": "XPS shifts: added H atoms in amorphous In–Ga oxide (In:Ga = 3:1)", "cell": {"name": "cell 8, site 134, from a search of the whole cell", "atoms_with_no_defect": "In54 Ga18 O108", "side_Å": 13.25, "film's_density_g/cm³": 6.51}, "charge": "−1", "hydrogen_is": "a hydroxyl", "atoms_within_4_Å_of_the_defect_or_described_below,_by_their_numbers_in_this_cell,_xyz_in_Å": "H 180: 0.00 0.00 0.00; O 75: 0.11 0.80 -0.57; O 149: -0.41 -1.43 0.83; In 40: -0.24 2.50 0.57; In 1: 0.79 -0.21 -2.46; O 153: -1.01 -1.37 -2.06; O 171: 1.67 -1.88 -1.54; In 38: -0.24 -2.90 -0.68; In 52: -2.16 -0.96 1.83; Ga 69: -2.64 -0.60 -1.79; In 7: 0.95 -2.09 2.30; O 88: 3.09 1.17 0.55; O 155: -1.49 0.62 2.98; O 134: -3.31 -0.89 -0.11; O 119: -2.37 2.41 0.90; O 73: 0.57 2.46 2.48; O 129: 2.51 1.09 -2.51; O 117: 1.67 -0.30 3.34; O 90: -0.09 1.42 -3.55; O 150: -1.01 3.57 -1.11", "about_this_form": ["Unlike most, this form came from a search of the whole cell, and its H lies within 3.5 Å of the site.", "In r²SCAN this form's highest filled level lies over the conduction edge or within 0.3 eV of it, so in a larger cell the band may take its electrons.", "Its H is bonded as at charge +1, and metals nearby trap the two further electrons. Except in Ga-rich films with no In, such forms nearly always lie over their site's form at +1 in HSE06, even with the Fermi level at the conduction edge.", "The film doesn't go back once this defect is undone, so its changes include a lasting rearrangement."], "atoms": [{"line": "O 1s of atom 75", "is": "a hydroxyl's O", "neighbours_(and_how_many_O_each_metal_has)": "In at 2.08 Å (5 O), In at 2.24 Å (6 O); H at 0.990 Å", "from_the_defect_Å": 0.99, "in_the_perfect_film": "In at 2.04 Å (5 O), In at 2.12 Å (6 O), In at 2.21 Å (6 O)", "moved_from_there_Å": 0.39, "initial-state_shift_in_r²SCAN_eV": 0.17, "of_which_the_change_from_the_perfect_film_eV": 0.72, "shift_with_the_hole_eV": {"r²SCAN": 0.89, "LAK": 1.04, "HSE06": 0.89}}, {"line": "In 3d of atom 7", "is": "a metal with a share of the trapped electrons", "neighbours": "O at 2.11, 2.17 and 2.19 Å; nearest metal In at 2.80 Å", "from_the_defect_Å": 3.25, "in_the_perfect_film": "O at 2.08, 2.12, 2.23, 2.26, 2.26 and 2.34 Å; nearest metal In at 3.23 Å", "moved_from_there_Å": 2.29, "s_electrons_gained_in_r²SCAN": 0.27, "initial-state_shift_in_r²SCAN_eV": 0.22, "of_which_the_change_from_the_perfect_film_eV": 0.09, "shift_with_the_hole_eV": {"r²SCAN": -0.46, "LAK": -0.5, "HSE06": -0.53}}], "other_atoms_within_4_Å": {"columns": "the atom (and its neighbours), its distance from the defect in Å, its initial-state shift in r²SCAN, and the change in that from the perfect film, in eV", "rows": ["O 149 (In3) 1.70 0.26 0.43", "In 40 (5 O) 2.57 0.26 0.13", "In 1 (6 O) 2.59 -0.31 0.10", "O 153 (In3Ga) 2.67 -0.02 0.06", "O 171 (In4) 2.94 -0.45 -0.15", "In 38 (6 O) 2.99 0.11 0.10", "In 52 (5 O, was 4 O) 2.99 0.47 0.22", "Ga 69 (4 O) 3.24 0.10 0.19", "O 88 (In3, was In4) 3.35 -0.05 -0.52", "O 155 (In2Ga) 3.39 0.20 -0.20", "O 134 (In3Ga, was In2Ga) 3.43 0.62 0.42", "O 119 (In2Ga) 3.50 0.09 0.03", "O 73 (In4) 3.53 0.18 0.04", "O 129 (In3Ga) 3.71 0.43 0.06", "O 117 (In3Ga) 3.74 0.45 -0.12", "O 90 (In4) 3.82 0.17 0.01", "O 150 (In4) 3.87 0.26 -0.04"]}, "initial-state_shifts_in_r²SCAN_of_the_cell's_107_O_other_than_a_hydroxyl's": {"mean_change_from_the_perfect_film_of_the_12_within_4_Å_eV": 0.0, "greatest_eV": {"here": 0.72, "at_the_same_sites_in_the_perfect_film": 0.66}, "number_over_+0.8_eV": {"here": 0, "at_the_same_sites_in_the_perfect_film": 0}}, "rough_addition_to_the_shifts_beside_the_defect_if_it_were_alone,_with_no_background_or_free_carriers,_as_a_point_charge_in_the_film's_calculated_static_permittivity_eV": -0.17, "mean_seconds_for_one_hole_on_16_vCPUs,_with_the_last_two_starting_from_r²SCAN's_orbitals": {"the start in PBEsol": 292, "r²SCAN": 456, "LAK": 696, "HSE06": 2454}, "run_times": ["r²SCAN ground state, with core levels and field gradients, in VASP, 2 runs (180 to 181 atoms): 496 to 634 s each on 16 vCPUs (AMD EPYC).", "single points with a core hole in r²SCAN, then LAK, then HSE06, in VASP, 2 runs (181 atoms): 3,591 to 4,210 s each on 16 vCPUs (AMD EPYC, Intel Xeon).", "LAK ground state, with core levels and field gradients, in VASP (181 atoms): 649 s on 16 vCPUs (Intel Xeon).", "HSE06 ground state, with core levels and field gradients, in VASP (181 atoms): 3,514 s on 16 vCPUs (AMD EPYC)."]}